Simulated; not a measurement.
{"material": "amorphous Al₂Hf₂O₇ on monolayer WSe₂", "family": "amorphous insulators on monolayer channels", "design": {"channel": "WSe2", "host": "Hf", "guest": "Al", "share": 0.5, "nitrogen": 0}, "what": "one periodic stack of amorphous Al₂Hf₂O₇ and monolayer WSe₂, with two interfaces", "formula": "Al24Hf24W12H8O88Se24", "method": "A stack is periodic, with one perfect trigonal prismatic sheet of 12 formula units between the two faces of a film of the insulator. The film was melted and quenched alone by the learned potential PET-MAD, with every mass set to 25 u, and four hydrogens on each face, which extra anions balance (two H₂O in an oxide). Restraints kept it within 21 Å, the anions apart, and each hydrogen on an anion near its face. That potential, with D3's dispersion, laid the sheet on the film and set the stack's height. Then r²SCAN+rVV10 relaxed its atoms for up to about eight steps at Γ, and r²SCAN at one other k-point lined up the sheet and the film's middle by the potentials at their atoms. The insulator's edges are medians over 6 cells of the glass alone, which PET-MAD quenched and r²SCAN relaxed. They are from PBE0 with 1/ε∞ of exact exchange, in one snapshot of PET-MAD's zero-point and 300 K vibrations. The sheet is cut from the 2H crystal, as r²SCAN+rVV10 relaxes that. Its edges are the free sheet's in HSE06, each moved as spin–orbit coupling moves r²SCAN's. The code is our DFT code, but for the crystal, the spin–orbit shifts and the glass's ε∞, which are VASP's.", "check_against_measurements": {"summary": "This method failed its check, against 20 barriers for holes by photoemission on MoS₂ and WS₂ of one or more layers. A change of insulator was 1.31 eV off (root mean square), where 0.5 was allowed and predicting no change gives 1.28. The values were 1.0 eV off, and the worst, one each of TiO₂ and ZnO, 2.5 eV. Three changes of channel on silica were 0.95 eV off, against 0.57. Six conduction edges by internal photoemission were from 0.4 eV too low to 1.4 eV too high. These figures are from before hydrogen was tethered to the anions in the melt. The channel's gap, which the barrier for electrons subtracts, is unchecked, as are the density, the permittivity and the bonds.", "properties": {}}, "caveats": ["The barriers rest on the dipoles of the film's faces, which the potential and the assumed amount of hydrogen set, and the standard errors leave that out. The potential feels no long-range field, and nothing keeps a film unpolarised. So a stack's barriers are for the film's middle, between faces whose own can differ by 2 eV. An insulator that is grown on a sheet may meet it quite differently, and its screening of the sheet's gap isn't included.", "A stack has a gap if r²SCAN gives it over 0.3 eV at its one k-point. The others are averaged in, and the mean is unsound if they are the majority.", "By our own rule, a cell is partly crystallised if its cations' strongest Bragg peak is over half a perfect crystal's. Glassy ones have 0.15 to 0.4 of it, and some lie between.", "The hybrid's gaps of these glasses can miss those of real films by about 2 eV either way. Silica's is 9.9 eV against a measured 8.9 (Afanas'ev and Stesmans, 2000).", "The quick quench leaves defects in some films, such as molecules of water, or silicon with under four anions."], "this_stack": {"electron_barrier_ev": 0.802, "hole_barrier_ev": 4.078, "r2scan_gap_at_one_k_point_ev": 2.29}, "mean_of_all_stacks": {"electron_barrier_ev": 1.553, "hole_barrier_ev": 3.326, "percent_with_a_gap": 100.0}, "partly_crystallised": false, "strongest_bragg_peak_of_the_cations": 0.191, "closest_pair_across_without_hydrogen": {"atoms": "Se–O", "angstrom": 3.13}, "hydrogens_on_no_anion": 0, "quench_ps": 14.4, "structure_from_learned_potential": {"lattice_angstrom": [[11.424, 0.0, 0.0], [-5.712, 9.894, 0.0], [0.0, 0.0, 25.281]], "sites_fractional": [["W", 0.1781, 0.6745, 0.0735], ["Se", 0.8447, 0.3406, 0.0082], ["Se", 0.8445, 0.3403, 0.1388], ["W", 0.3448, 0.0085, 0.074], ["Se", 0.0106, 0.6748, 0.0082], ["Se", 0.0113, 0.674, 0.1391], ["W", 0.178, 0.1739, 0.0745], ["Se", 0.8443, 0.8417, 0.01], ["Se", 0.8448, 0.8411, 0.1404], ["W", 0.3451, 0.507, 0.0738], ["Se", 0.0115, 0.1733, 0.0084], ["Se", 0.0121, 0.1753, 0.1404], ["W", 0.5125, 0.842, 0.074], ["Se", 0.1784, 0.5075, 0.008], ["Se", 0.1791, 0.5083, 0.1389], ["W", 0.5104, 0.3402, 0.0745], ["Se", 0.1777, 0.0074, 0.0084], ["Se", 0.1784, 0.0074, 0.1404], ["W", 0.6775, 0.6736, 0.0747], ["Se", 0.3442, 0.3396, 0.0083], ["Se", 0.3441, 0.341, 0.1402], ["W", 0.8451, 0.0088, 0.075], ["Se", 0.5125, 0.6747, 0.0086], ["Se", 0.5108, 0.6745, 0.1398], ["W", 0.6771, 0.1736, 0.074], ["Se", 0.3453, 0.8417, 0.0081], ["Se", 0.3451, 0.8411, 0.1387], ["W", 0.8438, 0.5073, 0.0737], ["Se", 0.5112, 0.1746, 0.0082], ["Se", 0.5111, 0.1739, 0.1402], ["W", 0.0118, 0.8418, 0.0745], ["Se", 0.6764, 0.5065, 0.009], ["Se", 0.6779, 0.5071, 0.1403], ["W", 0.0121, 0.3405, 0.0737], ["Se", 0.6793, 0.0081, 0.0083], ["Se", 0.6775, 0.0079, 0.1403], ["O", 0.2005, 0.8763, 0.5919], ["Al", 0.0004, 0.9117, 0.8249], ["Hf", 0.5656, 0.5694, 0.3533], ["O", 0.4872, 0.145, 0.4947], ["O", 0.4191, 0.4493, 0.5076], ["Al", 0.1807, 0.4982, 0.6167], ["Al", 0.5529, 0.6491, 0.4854], ["O", 0.209, 0.0531, 0.6855], ["Al", 0.8055, 0.867, 0.4252], ["O", 0.5778, 0.7582, 0.8152], ["O", 0.0002, 0.2158, 0.3022], ["O", 0.1893, 0.6311, 0.5673], ["O", 0.2989, 0.7641, 0.355], ["O", 0.396, 0.4028, 0.3316], ["O", 0.0141, 0.8767, 0.3573], ["O", 0.0288, 0.4978, 0.2427], ["Hf", 0.7157, 0.0923, 0.3883], ["O", 0.9591, 0.7947, 0.555], ["O", 0.6552, 0.8209, 0.4583], ["Hf", 0.3777, 0.3997, 0.5821], ["Hf", 0.4901, 0.6548, 0.6568], ["Hf", 0.6505, 0.6461, 0.85], ["O", 0.5932, 0.0424, 0.6704], ["Hf", 0.1527, 0.018, 0.4261], ["O", 0.7727, 0.5433, 0.7359], ["O", 0.965, 0.1123, 0.541], ["Al", 0.3758, 0.4022, 0.8298], ["O", 0.5549, 0.4106, 0.4208], ["O", 0.5618, 0.7139, 0.32], ["O", 0.5154, 0.9954, 0.4217], ["O", 0.88, 0.2758, 0.3822], ["O", 0.8579, 0.5822, 0.4353], ["O", 0.1651, 0.8176, 0.456], ["O", 0.5806, 0.6175, 0.7199], ["O", 0.4451, 0.0524, 0.2721], ["O", 0.1605, 0.1349, 0.2831], ["O", 0.7531, 0.7124, 0.3905], ["Al", 0.8949, 0.42, 0.5799], ["Al", 0.6834, 0.9819, 0.629], ["Al", 0.632, 0.2205, 0.6536], ["O", 0.2775, 0.7306, 0.8041], ["O", 0.928, 0.5564, 0.5389], ["O", 0.1863, 0.0332, 0.5121], ["O", 0.8221, 0.9898, 0.3782], ["O", 0.4629, 0.5283, 0.8854], ["Hf", 0.9622, 0.0207, 0.3172], ["O", 0.0307, 0.0074, 0.6062], ["Al", 0.3833, 0.3889, 0.4406], ["Hf", 0.1064, 0.7363, 0.5279], ["O", 0.3469, 0.2069, 0.5966], ["O", 0.3747, 0.3788, 0.671], ["O", 0.3241, 0.2119, 0.4342], ["O", 0.679, 0.8397, 0.6615], ["O", 0.2689, 0.5433, 0.6832], ["Hf", 0.8904, 0.1985, 0.7147], ["O", 0.7166, 0.3261, 0.458], ["O", 0.061, 0.8098, 0.7973], ["Al", 0.3683, 0.7346, 0.5672], ["O", 0.0075, 0.4488, 0.6326], ["Hf", 0.5505, 0.9062, 0.4881], ["O", 0.2349, 0.3875, 0.4169], ["O", 0.3538, 0.3182, 0.7638], ["Hf", 0.7594, 0.5894, 0.5743], ["O", 0.1618, 0.3304, 0.599], ["Hf", 0.3555, 0.0519, 0.5546], ["O", 0.7416, 0.0814, 0.4678], ["Al", 0.4015, 0.6946, 0.7907], ["O", 0.5583, 0.1653, 0.5884], ["O", 0.5658, 0.4681, 0.813], ["O", 0.6143, 0.204, 0.3585], ["Al", 0.0771, 0.0452, 0.7237], ["O", 0.9424, 0.5212, 0.3513], ["O", 0.3144, 0.0116, 0.392], ["Hf", 0.2649, 0.5805, 0.4032], ["O", 0.4938, 0.7282, 0.5297], ["O", 0.7592, 0.4078, 0.6218], ["Al", 0.01, 0.9746, 0.5318], ["O", 0.8068, 0.9152, 0.271], ["Al", 0.6482, 0.2561, 0.527], ["Hf", 0.8973, 0.676, 0.3643], ["O", 0.3668, 0.7525, 0.4494], ["Hf", 0.9129, 0.4367, 0.4245], ["O", 0.4659, 0.5799, 0.4218], ["Al", 0.6926, 0.4833, 0.4668], ["O", 0.9541, 0.867, 0.7084], ["O", 0.8568, 0.125, 0.6371], ["Hf", 0.4879, 0.1865, 0.4165], ["O", 0.58, 0.5597, 0.6088], ["O", 0.0413, 0.3555, 0.7482], ["O", 0.9864, 0.9213, 0.8921], ["O", 0.251, 0.274, 0.8665], ["O", 0.3553, 0.5632, 0.595], ["O", 0.0975, 0.1285, 0.383], ["O", 0.6514, 0.4122, 0.5344], ["O", 0.1621, 0.4676, 0.336], ["O", 0.0676, 0.1825, 0.6914], ["O", 0.4912, 0.825, 0.2444], ["O", 0.696, 0.6298, 0.5021], ["O", 0.6734, 0.9873, 0.5602], ["O", 0.1016, 0.5307, 0.4472], ["O", 0.8174, 0.7759, 0.7961], ["O", 0.779, 0.6777, 0.9044], ["O", 0.187, 0.7723, 0.2457], ["Al", 0.8193, 0.1192, 0.5293], ["O", 0.0363, 0.6618, 0.7246], ["Hf", 0.5498, 0.433, 0.7333], ["O", 0.9547, 0.929, 0.4637], ["O", 0.2972, 0.8779, 0.7137], ["Al", 0.4402, 0.8882, 0.6894], ["O", 0.4403, 0.7995, 0.6309], ["Hf", 0.9541, 0.3687, 0.3033], ["Al", 0.1869, 0.7766, 0.7636], ["Hf", 0.8904, 0.4994, 0.6871], ["O", 0.7323, 0.5608, 0.3145], ["O", 0.0675, 0.0607, 0.7906], ["O", 0.8985, 0.6578, 0.6395], ["Al", 0.9172, 0.7194, 0.7513], ["Hf", 0.1951, 0.3058, 0.3412], ["Al", 0.6355, 0.8636, 0.2829], ["Al", 0.3231, 0.8634, 0.4135], ["Al", 0.0237, 0.1599, 0.6123], ["Al", 0.3498, 0.2062, 0.6676], ["O", 0.3321, 0.5154, 0.7914], ["Hf", 0.0474, 0.8583, 0.6366], ["O", 0.7698, 0.2748, 0.2717], ["O", 0.489, 0.7856, 0.7295], ["Hf", 0.2252, 0.3873, 0.7297], ["Al", 0.6121, 0.1453, 0.2928], ["O", 0.3899, 0.8911, 0.5369], ["O", 0.7948, 0.0272, 0.7534], ["O", 0.6402, 0.0087, 0.3157], ["O", 0.8175, 0.2711, 0.5439], ["Hf", 0.6953, 0.8323, 0.745], ["O", 0.5193, 0.2603, 0.6898], ["O", 0.7794, 0.2911, 0.702], ["Hf", 0.3605, 0.8557, 0.2814], ["H", 0.7291, 0.4842, 0.2969], ["H", 0.2259, 0.105, 0.2817], ["H", 0.1289, 0.6736, 0.2444], ["H", 0.9623, 0.4789, 0.2156], ["H", 0.0319, 0.0079, 0.9093], ["H", 0.8605, 0.7651, 0.9115], ["H", 0.19, 0.1987, 0.8444], ["H", 0.4174, 0.5269, 0.9177]]}, "structure_after_r2scan": {"lattice_angstrom": [[11.424, 0.0, 0.0], [-5.712, 9.894, 0.0], [0.0, 0.0, 25.281]], "sites_fractional": [["W", 0.188, 0.677, 0.0743], ["Se", 0.8548, 0.3431, 0.0086], ["Se", 0.8543, 0.3428, 0.1395], ["W", 0.3547, 0.011, 0.0748], ["Se", 0.0211, 0.678, 0.0083], ["Se", 0.0209, 0.6768, 0.1401], ["W", 0.1877, 0.1767, 0.0755], ["Se", 0.8543, 0.845, 0.0107], ["Se", 0.8552, 0.8437, 0.1417], ["W", 0.3555, 0.5108, 0.0747], ["Se", 0.0213, 0.1761, 0.0091], ["Se", 0.0221, 0.1785, 0.1419], ["W", 0.5221, 0.8442, 0.075], ["Se", 0.1889, 0.5105, 0.0083], ["Se", 0.1899, 0.5114, 0.1405], ["W", 0.5215, 0.3433, 0.0754], ["Se", 0.1879, 0.0109, 0.009], ["Se", 0.1885, 0.0103, 0.1416], ["W", 0.688, 0.6762, 0.0755], ["Se", 0.3547, 0.3427, 0.0092], ["Se", 0.3548, 0.3442, 0.1413], ["W", 0.8549, 0.0117, 0.076], ["Se", 0.5232, 0.6781, 0.009], ["Se", 0.5215, 0.6771, 0.1412], ["W", 0.687, 0.176, 0.0747], ["Se", 0.3555, 0.8444, 0.0087], ["Se", 0.3546, 0.8438, 0.1401], ["W", 0.8543, 0.5105, 0.0742], ["Se", 0.5213, 0.1774, 0.0087], ["Se", 0.5214, 0.1765, 0.1413], ["W", 0.0221, 0.8444, 0.0752], ["Se", 0.6864, 0.5091, 0.0091], ["Se", 0.6887, 0.5098, 0.1415], ["W", 0.0229, 0.344, 0.0746], ["Se", 0.6889, 0.0103, 0.009], ["Se", 0.687, 0.0104, 0.1418], ["O", 0.1992, 0.8745, 0.5905], ["Al", 0.9967, 0.9101, 0.8246], ["Hf", 0.5652, 0.571, 0.3531], ["O", 0.483, 0.1451, 0.4942], ["O", 0.4183, 0.4489, 0.5072], ["Al", 0.1782, 0.496, 0.616], ["Al", 0.552, 0.6483, 0.4855], ["O", 0.2071, 0.0524, 0.6847], ["Al", 0.8046, 0.8671, 0.425], ["O", 0.5731, 0.7585, 0.815], ["O", 0.9973, 0.2161, 0.3028], ["O", 0.1872, 0.6299, 0.5673], ["O", 0.2977, 0.7639, 0.3551], ["O", 0.3936, 0.4042, 0.3342], ["O", 0.0125, 0.8779, 0.3583], ["O", 0.0285, 0.5004, 0.2431], ["Hf", 0.7147, 0.0934, 0.3878], ["O", 0.9583, 0.7939, 0.5547], ["O", 0.6552, 0.8203, 0.4588], ["Hf", 0.3751, 0.3976, 0.5812], ["Hf", 0.4876, 0.6539, 0.6557], ["Hf", 0.6433, 0.6455, 0.851], ["O", 0.5887, 0.0404, 0.6701], ["Hf", 0.1507, 0.0201, 0.4253], ["O", 0.7689, 0.5415, 0.7346], ["O", 0.9624, 0.1102, 0.5409], ["Al", 0.3731, 0.402, 0.8286], ["O", 0.5545, 0.4118, 0.4209], ["O", 0.5606, 0.7169, 0.3221], ["O", 0.5135, 0.9953, 0.4216], ["O", 0.8791, 0.2765, 0.3825], ["O", 0.8557, 0.5816, 0.4354], ["O", 0.1639, 0.8172, 0.4559], ["O", 0.5771, 0.6168, 0.7187], ["O", 0.4419, 0.0529, 0.2728], ["O", 0.1617, 0.1384, 0.2857], ["O", 0.7523, 0.712, 0.3911], ["Al", 0.8921, 0.4175, 0.5798], ["Al", 0.6798, 0.9809, 0.6288], ["Al", 0.6294, 0.2199, 0.6533], ["O", 0.2752, 0.732, 0.8036], ["O", 0.9245, 0.553, 0.5386], ["O", 0.1854, 0.0352, 0.5116], ["O", 0.8197, 0.9896, 0.3784], ["O", 0.4549, 0.5274, 0.8842], ["Hf", 0.9596, 0.0217, 0.3169], ["O", 0.0298, 0.0061, 0.6058], ["Al", 0.3825, 0.3908, 0.4393], ["Hf", 0.1023, 0.7315, 0.5265], ["O", 0.3447, 0.2055, 0.5964], ["O", 0.3734, 0.3787, 0.6703], ["O", 0.3226, 0.2141, 0.4321], ["O", 0.6764, 0.8395, 0.6614], ["O", 0.2666, 0.5421, 0.6823], ["Hf", 0.8872, 0.1956, 0.7143], ["O", 0.7133, 0.3236, 0.4574], ["O", 0.0565, 0.8083, 0.7965], ["Al", 0.3662, 0.7337, 0.5664], ["O", 0.0055, 0.4469, 0.6323], ["Hf", 0.5493, 0.9052, 0.4875], ["O", 0.2322, 0.3887, 0.418], ["O", 0.3502, 0.317, 0.7627], ["Hf", 0.7563, 0.5864, 0.5742], ["O", 0.1587, 0.3281, 0.599], ["Hf", 0.353, 0.0505, 0.5538], ["O", 0.7382, 0.0812, 0.4678], ["Al", 0.3986, 0.695, 0.7903], ["O", 0.5556, 0.1641, 0.5881], ["O", 0.5624, 0.47, 0.8117], ["O", 0.6123, 0.2043, 0.3582], ["Al", 0.0743, 0.0426, 0.7229], ["O", 0.9404, 0.5218, 0.3517], ["O", 0.3123, 0.0115, 0.3925], ["Hf", 0.2633, 0.5813, 0.4036], ["O", 0.4924, 0.7264, 0.5299], ["O", 0.757, 0.4064, 0.6217], ["Al", 0.0092, 0.9741, 0.5314], ["O", 0.8033, 0.9146, 0.272], ["Al", 0.6448, 0.2531, 0.5262], ["Hf", 0.8959, 0.6764, 0.3642], ["O", 0.3662, 0.7529, 0.4494], ["Hf", 0.9115, 0.4372, 0.4244], ["O", 0.4652, 0.5808, 0.422], ["Al", 0.6913, 0.4822, 0.4669], ["O", 0.9522, 0.8643, 0.7071], ["O", 0.854, 0.1233, 0.637], ["Hf", 0.4867, 0.1883, 0.4158], ["O", 0.5773, 0.5572, 0.6084], ["O", 0.0383, 0.3551, 0.7464], ["O", 0.9828, 0.9179, 0.8915], ["O", 0.2466, 0.2739, 0.8645], ["O", 0.3524, 0.5606, 0.5944], ["O", 0.0908, 0.1291, 0.3845], ["O", 0.6503, 0.4102, 0.5343], ["O", 0.1594, 0.468, 0.3371], ["O", 0.0638, 0.1792, 0.6904], ["O", 0.4865, 0.8226, 0.2456], ["O", 0.6945, 0.6281, 0.5022], ["O", 0.6722, 0.9852, 0.5601], ["O", 0.0996, 0.5333, 0.4482], ["O", 0.8118, 0.7728, 0.7948], ["O", 0.7739, 0.6791, 0.9037], ["O", 0.1794, 0.7739, 0.2483], ["Al", 0.8171, 0.1174, 0.5289], ["O", 0.0322, 0.6577, 0.7252], ["Hf", 0.5473, 0.4332, 0.7325], ["O", 0.9529, 0.9282, 0.4639], ["O", 0.2897, 0.8731, 0.7118], ["Al", 0.4351, 0.8858, 0.6887], ["O", 0.4375, 0.7983, 0.6302], ["Hf", 0.952, 0.3699, 0.3028], ["Al", 0.182, 0.7752, 0.7633], ["Hf", 0.8887, 0.497, 0.687], ["O", 0.7303, 0.5609, 0.3147], ["O", 0.0626, 0.0578, 0.7894], ["O", 0.8988, 0.6552, 0.6387], ["Al", 0.9127, 0.7169, 0.7507], ["Hf", 0.1918, 0.3057, 0.3423], ["Al", 0.6318, 0.8638, 0.2832], ["Al", 0.3228, 0.8644, 0.4132], ["Al", 0.0211, 0.1576, 0.6119], ["Al", 0.3477, 0.2061, 0.6673], ["O", 0.3313, 0.5165, 0.7897], ["Hf", 0.0476, 0.8567, 0.6357], ["O", 0.7682, 0.276, 0.2727], ["O", 0.4845, 0.7844, 0.7289], ["Hf", 0.2226, 0.3871, 0.729], ["Al", 0.6096, 0.1457, 0.2924], ["O", 0.3898, 0.8906, 0.5364], ["O", 0.7893, 0.0247, 0.7528], ["O", 0.6391, 0.0102, 0.3155], ["O", 0.8135, 0.2682, 0.5442], ["Hf", 0.6906, 0.83, 0.7449], ["O", 0.5169, 0.2596, 0.6895], ["O", 0.7766, 0.2883, 0.7012], ["Hf", 0.3565, 0.856, 0.2812], ["H", 0.7272, 0.4858, 0.2957], ["H", 0.2277, 0.1097, 0.2818], ["H", 0.1233, 0.6752, 0.2447], ["H", 0.9655, 0.4831, 0.2147], ["H", 0.0314, 0.0008, 0.9111], ["H", 0.8566, 0.7641, 0.9127], ["H", 0.1855, 0.1972, 0.8431], ["H", 0.412, 0.5147, 0.9183]]}, "definitions": "The barrier for holes is the channel's valence edge less the insulator's, and that for electrons is the insulator's conduction edge less the channel's. By our own rule, the glass's valence edge passes over one filled level for every 20 anions, which in oxides usually puts it 0.2 to 0.7 eV under the highest, and with nitrogen can put it further. Its conduction edge passes over up to as many empty levels that are spread over fewer than ten atoms.", "run_times": ["r²SCAN and HSE06 on the channel in our DFT code, 2 runs (3 to 12 atoms): 24 to 45 s each on 16 vCPUs (AMD EPYC, Intel Xeon).", "melt, quench and vibrations of the glass with PET-MAD, 6 runs (110 atoms): 1,183 to 3,055 s each on 4 vCPUs (AMD EPYC, Intel Xeon).", "r²SCAN relaxation of the glass in our DFT code, 6 runs (110 atoms): 103 to 421 s each on 16 vCPUs (AMD EPYC, Intel Xeon).", "levels of the glass in our DFT code, once with HSE06 and twice with dielectric-dependent PBE0, 6 runs (110 atoms): 289 to 497 s each on 16 vCPUs (AMD EPYC).", "melt and quench of the film with PET-MAD, 16 runs (144 atoms): 2,312 to 3,103 s each on 4 vCPUs (AMD EPYC).", "relaxation of the sheet on the film with PET-MAD and D3, 16 runs (180 atoms): 333 to 708 s each on 4 vCPUs (AMD EPYC, Intel Xeon).", "r²SCAN+rVV10 relaxation of the stack in our DFT code, 16 runs (180 atoms): 97 to 566 s each on 16 vCPUs (AMD EPYC, Intel Xeon)."]}